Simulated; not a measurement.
{"formula": "Na3WN3", "space_group": "Cc", "property": "elastic stiffness", "method": {"name": "r²SCAN, from the stresses under strains of about 1% with the atoms relaxed, at 0 K", "program": "dft", "known_error": "In our tests of r²SCAN on semiconductors and insulators without moments, the bulk modulus was typically 6% from the measured one (167 crystals), and the shear modulus 4%, mostly too high (57)."}, "notes": ["The constants are the independent ones, in Voigt's notation, with x along a and y in the plane of a and b.", "The first three moduli are a polycrystal's, as Hill's means of Reuss's and Voigt's bounds, and they give the sound speeds and the Debye temperature. The hydrostatic bulk modulus is a single crystal's, in the limit of zero pressure. The minimum conductivity is Cahill's estimate of what vibrations alone would carry in the same solid fully disordered, at high temperature, and isn't the crystal's.", "An elastically stable crystal can still have unstable vibrations.", "The values leave out spin–orbit coupling.", "The remaining notes are on the crystal's structure and ground state.", "The gap in r²SCAN is typically 20 to 30% too narrow, by our tests."], "values": {"bulk_modulus_GPa": 57.8, "shear_modulus_GPa": 30.9, "young_modulus_GPa": 78.7, "poisson_ratio": 0.27, "elastically_stable": true, "elastic_constants_GPa": {"C11": 89.8, "C12": 48.7, "C13": 32.8, "C22": 86.9, "C23": 29.9, "C33": 122, "C44": 32.5, "C55": 30.3, "C66": 37.1, "C15": -7.6, "C25": 2.8, "C35": 2.3, "C46": 5.1}, "density_g_per_cm3": 4.6, "hydrostatic_bulk_modulus_GPa": 57.6, "bulk_modulus_bounds_GPa": [57.6, 57.9], "shear_modulus_bounds_GPa": [29.3, 32.5], "universal_anisotropy_index": 0.54, "bulk_over_shear_modulus": 1.87, "young_moduli_along_x_y_z_GPa": [57.3, 57.8, 107], "linear_compressibilities_along_x_y_z_per_TPa": [5.81, 6.5, 5.03], "longitudinal_sound_speed_km_per_s": 4.64, "transverse_sound_speed_km_per_s": 2.59, "mean_sound_speed_km_per_s": 2.88, "debye_temperature_K": 347, "minimum_lattice_thermal_conductivity_W_per_m_K": 0.89}, "structure": {"cell": {"a": 13.655, "b": 11.001, "c": 6.361, "beta": 117.06}, "sites": [["Na", "4a", 0, 0.0219, 0], ["Na", "4a", 0.0185, 0.4859, 0.4373], ["Na", "4a", 0.1322, 0.2894, 0.8983], ["Na", "4a", 0.2524, 0.0359, 0.9682], ["Na", "4a", 0.2607, 0.4822, 0.6758], ["Na", "4a", 0.3719, 0.2354, 0.3972], ["W", "4a", 0.1368, 0.2375, 0.3721], ["W", "4a", 0.3891, 0.2598, 0.9407], ["N", "4a", 0.1416, 0.392, 0.2753], ["N", "4a", 0.1748, 0.1337, 0.1984], ["N", "4a", 0.2423, 0.2225, 0.6985], ["N", "4a", 0.3806, 0.3892, 0.1085], ["N", "4a", 0.4372, 0.1301, 0.138], ["N", "4a", 0.4879, 0.3026, 0.8121]], "relaxed_in": "r²SCAN", "starting_structure": "a measured one from the Crystallography Open Database"}, "ground_state": {"method": "r²SCAN", "program": "dft", "energy_above_hull_meV_per_atom": 0, "magnetic_order": "none"}, "run_times": {"this_property": ["r²SCAN relaxation in a fixed cell for the elastic constants, 9 runs (28 atoms, 45 k-points): from 30 s to 53 s (both of those: 5 steps) on 16 vCPUs (AMD EPYC), summing to 5.8 min."]}}